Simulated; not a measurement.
{"formula": "Sm3Co3Ga", "space_group": "Cmcm", "property": "magnetic moments under pressure", "method": {"name": "r²SCAN, from cells of slightly less and more volume with the shape and atoms relaxed, at 0 K", "program": "our DFT code", "known_error": "In our tests of r²SCAN on three strongly magnetic metals, the net moment's fall with pressure was within 12% of the measured one in two of them, but three times too small in YFe₂, and in 29 crystals whose d ln m/d ln V was 1 or more, another meta-GGA found no magnetic order in half, and typically differed by a factor of two in the rest; none of those tests used our PAW files with 4f in the core."}, "notes": ["The remaining notes are on the crystal's structure and ground state.", "Sm is calculated as trivalent, with its 4f electrons held in the core, so their moment and levels are left out. Its PAW file is pslibrary's, regenerated with an added f projector that was set by agreement with VASP.", "r²SCAN puts the magnetic metals Cr, Fe and Co too low in energy beside many of their compounds, so one that has been made can seem unstable, most of all where that element is among its competing phases.", "r²SCAN can give a metal moments that are too large, or that the real one lacks, and can choose the wrong order."], "structure": {"cell": {"a": 4.278, "b": 10.446, "c": 12.588}, "sites": [["Sm", "4c", 0, -0.0184, 0.25], ["Sm", "8f", 0, 0.2705, 0.1061], ["Co", "4c", 0, 0.664, 0.25], ["Co", "8f", 0, 0.4349, 0.5865], ["Ga", "4a", 0, 0, 0]], "relaxed_in": "r²SCAN", "starting_structure": "a calculated one from the Materials Project"}, "values": {"log_moment_slope_with_log_volume": 1.52, "hydrostatic_bulk_modulus_GPa": 73.1}, "ground_state": {"method": "r²SCAN", "program": "our DFT code", "energy_above_hull_meV_per_atom": 50, "magnetic_order_without_4f_moments": "antiferromagnetic"}, "notes_on_the_results": {"notes": ["With 2% less and more volume (steps of 0.02 in ln V), and the shape and atoms relaxed, in the same magnetic order, the pressure changes by +1.55 and −1.37 GPa, which is a bulk modulus of 73.1 GPa. Each 1% of volume changes a by 0.22%, b by 0.48% and c by 0.30%.", "The integral of the spin density's size, which is 0.89 μB per atom, changes by −2.98% when squeezed and by +3.11% when stretched, so d ln m/d ln V is 1.52."]}, "run_times": {"this_property": ["Our DFT code, r²SCAN relaxation in a fixed cell, 8 runs (28 atoms, 162 k-points, spin-polarised): from 83 s (2 steps) to 2.6 min (4 steps) on 16 vCPUs (AMD EPYC), summing to 17 min."]}}